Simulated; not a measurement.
{"formula": "Ba2SrCa", "space_group": "P2/m", "property": "plasma frequency and Fermi velocity", "method": {"name": "r²SCAN", "program": "The DFT code and BoltzTraP2 26.3.1", "known_error": "In our tests on 28 metals, its plasma frequencies missed the measured ones by 13% in the median and were mostly too high, most of all in the magnets Fe and FeSn, at 1.7 and 2.6 times the measured."}, "notes": ["BoltzTraP2 interpolated the bands from 1016 irreducible k-points. The sums over the Fermi surface are at 300 K, without spin–orbit coupling. The plasma frequency is Drude's, unscreened. All electrons are taken to have one mean free path λ, which isn't calculated. Correlations that make electrons heavier are left out.", "These are the figures of the magnetic order that is given, and can change much with that order."], "caution": "The crystal's structure or ground state is in some doubt; see the notes after the results.", "structure": {"cell": {"a": 4.241, "b": 6.476, "c": 8.804, "beta": 108.11}, "sites": [["Ba", "2m", 0.2354, 0, 0.7437], ["Sr", "1b", 0, 0.5, 0], ["Ca", "1h", 0.5, 0.5, 0.5]], "relaxed_in": "r²SCAN", "starting_structure": "a calculated one from the Alexandria database"}, "values": {"plasma_frequency_eV": 1.84, "rms_fermi_velocity_1e5_m_per_s": 2.64, "resistivity_times_mean_free_path_1e-16_ohm_m2": 42.2, "lowest_plasma_frequency_eV": 1.55, "highest_plasma_frequency_eV": 2.2, "resistivity_times_mean_free_path_along_best_axis_1e-16_ohm_m2": 31.1, "resistivity_times_mean_free_path_along_worst_axis_1e-16_ohm_m2": 54.8}, "ground_state": {"method": "r²SCAN", "program": "dft", "energy_above_hull_meV_per_atom": 26, "magnetic_order": "antiferromagnetic"}, "notes_on_the_results": {"notes": ["The plasma frequency is 2.20 eV at 14° from the normal to the ab plane, 1.71 at 14° from a and 1.55 along b, with a root mean square of 1.84. On their own k-mesh, these sums have 1.07 states per eV and atom at the Fermi level.", "The resistivity times λ is 31.1 × 10⁻¹⁶ Ω m² at 6° from the normal to the ab plane, 48.4 at 6° from a and 54.8 along b, with a harmonic mean of 42.2.", "The remaining notes are on the crystal's structure and ground state.", "Only some starts reach its moments, and DFT often gives such a metal moments that the real one lacks, so this one's may not be real."]}, "run_times": {"this_property": ["r²SCAN single point with band energies, 7 runs (8 atoms, 480 k-points, spin-polarised): from 74 s (bands at 382 k-points) to 2.6 min (bands at 1,016 k-points) on 16 vCPUs (Intel Xeon), summing to 12 min.", "BoltzTraP2, band interpolation and Boltzmann transport, 4 runs (8 atoms): from 4 s (18 bands, 62 irreducible k-points) to 8 s (20 bands, 1,016 irreducible k-points) on 4 vCPUs, summing to 22 s.", "Together these used 3.4 vCPU-hours."]}}